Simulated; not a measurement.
{"formula": "Rb2Cu2ZrSe4", "space_group": "C2/m", "property": "plasma frequency and Fermi velocity", "method": {"name": "r²SCAN+rVV10", "program": "The DFT code and BoltzTraP2 26.3.1", "known_error": "In our tests on 28 metals, its plasma frequencies missed the measured ones by 13% in the median and were mostly too high, most of all in the magnets Fe and FeSn, at 1.7 and 2.6 times the measured."}, "notes": ["BoltzTraP2 interpolated the bands from 770 irreducible k-points. The sums over the Fermi surface are at 300 K, without spin–orbit coupling. The plasma frequency is Drude's, unscreened. All electrons are taken to have one mean free path λ, which isn't calculated. Correlations that make electrons heavier are left out.", "The remaining notes are on the crystal's structure and ground state.", "r²SCAN+rVV10 puts Cu's and Ag's filled d levels too high, so such a compound's gap is typically 0.6 to 1.1 eV too narrow, and can close."], "caution": "Some of these results are doubtful; see the notes after them.", "structure": {"cell": {"a": 14.515, "b": 3.957, "c": 7.975, "beta": 108.38}, "sites": [["Rb", "4i", 0.1354, 0, 0.5615], ["Cu", "4i", 0.3188, 0, 0.0137], ["Zr", "2a", 0, 0, 0], ["Se", "4i", 0.1941, 0, 0.1738], ["Se", "4i", 0.4817, 0, 0.2238]], "relaxed_in": "r²SCAN+rVV10", "starting_structure": "a calculated one from the Alexandria database"}, "values": {"plasma_frequency_eV": 0.43, "rms_fermi_velocity_1e5_m_per_s": 1.76, "resistivity_times_mean_free_path_1e-16_ohm_m2": 514, "lowest_plasma_frequency_eV": 0.25, "highest_plasma_frequency_eV": 0.64, "resistivity_times_mean_free_path_along_best_axis_1e-16_ohm_m2": 257, "resistivity_times_mean_free_path_along_worst_axis_1e-16_ohm_m2": null}, "ground_state": {"method": "r²SCAN+rVV10", "program": "dft", "energy_above_hull_meV_per_atom": 0, "magnetic_order": "none"}, "notes_on_the_results": {"notes": ["The plasma frequency is 0.64 eV along b, 0.30 at 9° from [10−1] and 0.25 at 25° from [101], with a root mean square of 0.43. On their own k-mesh, these sums have 0.055 states per eV and atom at the Fermi level.", "The resistivity times λ is 257 × 10⁻¹⁶ Ω m² along b, 864 at 3° from [10−1] and 1300 at 21° from the normal to the ab plane, with a harmonic mean of 514. A product of over 999 isn't given as a value, since it is only rough, and the k-mesh's noise can make it far too low.", "In this method it has few carriers, whose number rests on a slight overlap of the bands, so these figures are only rough."]}, "run_times": {"this_property": ["r²SCAN+rVV10 single point with band energies, 5 runs (9 atoms, 225 k-points): from 16 s (bands at 320 k-points) to 46 s (bands at 770 k-points) on 16 vCPUs (Intel Xeon), summing to 2.2 min.", "BoltzTraP2, band interpolation and Boltzmann transport, 3 runs (9 atoms, 3 bands): from 2 s (109 irreducible k-points) to 4 s (770 irreducible k-points) on 4 vCPUs (AMD EPYC), summing to 8 s.", "Together these used 35 vCPU-minutes."]}}